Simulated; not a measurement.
{"formula": "Ni3Al", "space_group": "Pm-3m", "property": "sound speeds, the Debye temperature, and rough estimates of the thermal conductivity", "method": {"name": "Christoffel's equation for sound, starting from the crystal as relaxed in MS2", "program": "VASP 6.6.1", "run_in": "MS2", "by_quantity": ["Debye temperature, longitudinal speed of sound, transverse speed of sound: MS2, from the elastic constants"], "in_general": "The elastic constants, from strained cells in the ground state's own method, give the speeds and the Debye temperature. Cahill's model gives the conductivity of a glass, and Slack's formula a rough one for the crystal, with no scattering calculated and the anharmonicity guessed from Poisson's ratio. In our test on 51 measured crystals, with r²SCAN's elastic constants, Slack's was typically off by a factor of 2.6, either way. The ground state's own program gives the stresses. Our own scripts fit the elastic constants to them, and apply the published formulas.", "caveats": ["In our tests on magnetic metals, MS2's runs in VASP on one structure settled in states up to 0.17 eV per atom apart."]}, "structure": {"cell": {"a": 3.52}, "sites": [["Ni", "3c", 0, 0.5, 0.5], ["Al", "1a", 0, 0, 0]], "relaxed_in": "MS2", "starting_structure": "a calculated one from the Materials Project"}, "values": {"longitudinal_sound_speed_of_a_polycrystal_in_km/s": 6.72, "shear_sound_speed_of_a_polycrystal_in_km/s": 3.75, "Debye_mean_of_the_sound_speeds_in_km/s": 4.1, "highest_sound_speed_in_any_direction_in_km/s": 7.33, "lowest_sound_speed_in_any_direction_in_km/s": 2.82, "acoustic_impedance_of_a_polycrystal_in_MRayl": 51.9, "Debye_temperature_from_the_elastic_constants_in_K": 551, "least_lattice_thermal_conductivity_at_300_K_by_Cahill's_model_in_W/(m_K)": 1.3, "lattice_thermal_conductivity_at_300_K_by_Slack's_formula_in_W/(m_K)": null}, "notes_on_the_results": {"notes": ["Sound, from the elastic constants by VASP's MS2: in a polycrystal 6.72 km/s lengthwise and 3.75 in shear, from a bulk modulus of 204 GPa, a shear modulus of 108 GPa and a density of 7.73 g/cm³. Its acoustic impedance is 51.9 MRayl.", "The three waves' speeds in km/s are 6.08, 4.53 and 4.53 along a. Over all directions they range from 2.82 to 7.33.", "Debye temperature: 551 K, from a mean speed of 4.10 km/s, which is over the single crystal's directions and weights the slowest waves most.", "Cahill's model gives 1.30 W/(m K) at 300 K for the conductivity that its lattice would have as a glass, which is roughly the least that it could have.", "In MS2 it is a metal, whose electrons carry and scatter heat, so Slack's estimate is left out."]}, "run_times": {"this_calculation": ["The learned potential PET-OMat, finite-difference Hessian to precondition DFT's relaxation, 3 runs (4 atoms): 1 s each on 4 vCPUs (AMD EPYC), summing to 3 s.", "VASP, MS2 relaxation in a fixed cell for the elastic constants, 2 runs (4 atoms, 21×21×21 k-mesh, spin-polarised, 1 step): 18 to 24 min each on 32 vCPUs (AMD EPYC).", "VASP, MS2 relaxation in a fixed cell for the elastic constants (4 atoms, 21×21×21 k-mesh, spin-polarised, 1 step): 3.9 min on 16 vCPUs (AMD EPYC).", "Together these used 24 vCPU-hours."]}}